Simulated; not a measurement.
{"series": "Ions by the loss of OMe from Ta(OMe)ₙ, in the gas", "what_changes": "the number of OMe ligands, n", "about": "These values are gathered from the members' own records, and the series may have further members that aren't given here. A pair of members is compared in the methods that have both. The methods disagree on it if two put it in opposite orders, each by more than any stated margin, and it's otherwise too close to tell if one is within that margin. Signs are counted likewise. A percentage is null where the mean size is within the margin. Agreement between methods doesn't show that they're right.", "quantities": [{"quantity": "the threshold at 0 K of dissociative attachment, with the electron on what is lost, in eV", "methods_and_checks": ["A threshold is the least energy that an electron has to bring for the parts at rest, with no barrier or resonance calculated, and a negative one means that the step gives out energy. Single points in PySCF, in a triple-zeta basis with diffuse functions (quadruple zeta for CCSD(T)), on ωB97X-D3(BJ) structures, with a shared spin–orbit shift and, unless the value is vertical, zero-point energy. A member may never have been made. Each ion has the lowest form that any start reached. Other isomers weren't searched for, and may lie lower. Thresholds of attachment aren't checked against measurements."], "members": [{"member": "e⁻ + Ta(OMe) → Ta + OCH3⁻", "note": "The spin–orbit shift, which is only rough for a transition metal's ions, is 0.31 eV for this value. In the reference determinant of CCSD(T), Ta(OMe) is a mixture of spins (⟨S²⟩ is 2.18, against 2.00 for a pure triplet), which makes CCSD(T) and B2GP-PLYP-D3(BJ) less sure. Its own record has more doubts.", "ωB97M-V": 2.76, "PBE0-D3(BJ)": 2.89, "r²SCAN-D4": 2.9, "B2GP-PLYP-D3(BJ)": 2.86, "CCSD(T)": 2.9}, {"member": "e⁻ + Ta(OMe)2 → Ta(OMe) + OCH3⁻", "note": "The methods disagree on the spin of Ta(OMe)2: the quartet is lower in PBE0-D3(BJ), by up to 0.07 eV. The relaxed Ta(OMe)2 is taken as the doublet in every method. In the reference determinant of CCSD(T), Ta(OMe) is a mixture of spins (⟨S²⟩ is 2.18, against 2.00 for a pure triplet), which makes CCSD(T) and B2GP-PLYP-D3(BJ) less sure.", "ωB97M-V": 3.96, "PBE0-D3(BJ)": 3.88, "r²SCAN-D4": 4.15, "B2GP-PLYP-D3(BJ)": 4.17, "CCSD(T)": 3.93}, {"member": "e⁻ + Ta(OMe)3 → Ta(OMe)2 + OCH3⁻", "note": "The methods disagree on the spin of Ta(OMe)2: the quartet is lower in PBE0-D3(BJ), by up to 0.07 eV. The relaxed Ta(OMe)2 is taken as the doublet in every method.", "ωB97M-V": 3.23, "PBE0-D3(BJ)": 3.33, "r²SCAN-D4": 3.2, "B2GP-PLYP-D3(BJ)": 3.37, "CCSD(T)": 3.32}, {"member": "e⁻ + Ta(OMe)4 → Ta(OMe)3 + OCH3⁻", "ωB97M-V": 2.26, "PBE0-D3(BJ)": 2.4, "r²SCAN-D4": 2.56, "B2GP-PLYP-D3(BJ)": 2.33}, {"member": "e⁻ + Ta(OMe)5 → Ta(OMe)4 + OCH3⁻", "ωB97M-V": 2.93, "PBE0-D3(BJ)": 2.87, "r²SCAN-D4": 2.89, "B2GP-PLYP-D3(BJ)": 3.06}], "agreement": {"margin": 0.05, "all methods": {"on_each_member's_sign": {"agree": 5, "disagree": 0}, "on_each_pair's_order": {"agree": 9, "disagree": 0, "too_close_to_tell": 1}}, "PBE0-D3(BJ) against ωB97M-V": {"on_each_member's_sign": {"agree": 5, "disagree": 0}, "on_each_pair's_order": {"agree": 9, "disagree": 0, "too_close_to_tell": 1}, "mean_difference": 0.046, "mean_absolute_difference_as_percent_of_the_mean_size": 3.4, "mean_absolute_difference_in_changes_between_members_as_percent_of_their_mean_size": 16.3}, "r²SCAN-D4 against ωB97M-V": {"on_each_member's_sign": {"agree": 5, "disagree": 0}, "on_each_pair's_order": {"agree": 9, "disagree": 0, "too_close_to_tell": 1}, "mean_difference": 0.112, "mean_absolute_difference_as_percent_of_the_mean_size": 4.6, "mean_absolute_difference_in_changes_between_members_as_percent_of_their_mean_size": 23.3}, "B2GP-PLYP-D3(BJ) against ωB97M-V": {"on_each_member's_sign": {"agree": 5, "disagree": 0}, "on_each_pair's_order": {"agree": 10, "disagree": 0}, "mean_difference": 0.13, "mean_absolute_difference_as_percent_of_the_mean_size": 4.3, "mean_absolute_difference_in_changes_between_members_as_percent_of_their_mean_size": 8.3}, "CCSD(T) against ωB97M-V": {"on_each_member's_sign": {"agree": 3, "disagree": 0}, "on_each_pair's_order": {"agree": 3, "disagree": 0}, "mean_difference": 0.0667, "mean_absolute_difference_as_percent_of_the_mean_size": 2.6, "mean_absolute_difference_in_changes_between_members_as_percent_of_their_mean_size": 14.2}}}, {"quantity": "the threshold at 0 K of dissociative ionisation, in eV", "methods_and_checks": ["A threshold is the least energy that an electron has to bring for the parts at rest, with no barrier or resonance calculated, and a negative one means that the step gives out energy. Single points in PySCF, in a triple-zeta basis with diffuse functions (quadruple zeta for CCSD(T)), on ωB97X-D3(BJ) structures, with a shared spin–orbit shift and, unless the value is vertical, zero-point energy. A member may never have been made. Each ion has the lowest form that any start reached. Other isomers weren't searched for, and may lie lower. The check that follows covers only the members that are marked as within it. On 16 measured thresholds of dissociative ionisation (of halomethanes, three hydrides and three carbonyls), ωB97M-V is off by a mean of 0.25 eV (2.1%), which passes the limit of 3% that was set beforehand, as do its trends."], "members": [{"member": "e⁻ + Ta(OMe) → Ta⁺ + OCH3 + 2 e⁻", "note": "In the reference determinant of CCSD(T), Ta(OMe) is a mixture of spins (⟨S²⟩ is 2.18, against 2.00 for a pure triplet), which makes CCSD(T) and B2GP-PLYP-D3(BJ) less sure. One determinant may give only part of the spin–orbit lowering of the free Ta⁺, so thresholds that produce it may be too high.", "ωB97M-V": 11.93, "PBE0-D3(BJ)": 11.66, "r²SCAN-D4": 11.54, "B2GP-PLYP-D3(BJ)": 11.98, "CCSD(T)": 12.07}, {"member": "e⁻ + Ta(OMe)2 → Ta(OMe)⁺ + OCH3 + 2 e⁻", "note": "The methods disagree on the spin of Ta(OMe)2: the quartet is lower in PBE0-D3(BJ), by up to 0.07 eV. The relaxed Ta(OMe)2 is taken as the doublet in every method. The doublet of Ta(OMe)⁺ lies too close to its quartet to be sure of its spin.", "ωB97M-V": 12.07, "PBE0-D3(BJ)": 11.6, "r²SCAN-D4": 11.76, "B2GP-PLYP-D3(BJ)": 12.11, "CCSD(T)": 12.11}, {"member": "e⁻ + Ta(OMe)3 → Ta(OMe)2⁺ + OCH3 + 2 e⁻", "note": "The methods disagree on the spin of Ta(OMe)2⁺: the singlet is lower in ωB97M-V, by up to 0.07 eV. The relaxed Ta(OMe)2⁺ is taken as the triplet in every method.", "ωB97M-V": 11.4, "PBE0-D3(BJ)": 11.09, "r²SCAN-D4": 11.02, "B2GP-PLYP-D3(BJ)": 11.42, "CCSD(T)": 11.53}, {"member": "e⁻ + Ta(OMe)4 → Ta(OMe)3⁺ + OCH3 + 2 e⁻", "ωB97M-V": 9.52, "PBE0-D3(BJ)": 9.39, "r²SCAN-D4": 9.44, "B2GP-PLYP-D3(BJ)": 9.49}, {"member": "e⁻ + Ta(OMe)5 → Ta(OMe)4⁺ + OCH3 + 2 e⁻", "ωB97M-V": 8.89, "PBE0-D3(BJ)": 8.71, "r²SCAN-D4": 8.79, "B2GP-PLYP-D3(BJ)": 8.87}], "agreement": {"margin": 0.05, "all methods": {"on_each_member's_sign": {"agree": 5, "disagree": 0}, "on_each_pair's_order": {"agree": 9, "disagree": 1}}, "PBE0-D3(BJ) against ωB97M-V": {"on_each_member's_sign": {"agree": 5, "disagree": 0}, "on_each_pair's_order": {"agree": 9, "disagree": 1}, "mean_difference": -0.272, "mean_absolute_difference_as_percent_of_the_mean_size": 2.5, "mean_absolute_difference_in_changes_between_members_as_percent_of_their_mean_size": 9.2}, "r²SCAN-D4 against ωB97M-V": {"on_each_member's_sign": {"agree": 5, "disagree": 0}, "on_each_pair's_order": {"agree": 10, "disagree": 0}, "mean_difference": -0.252, "mean_absolute_difference_as_percent_of_the_mean_size": 2.3, "mean_absolute_difference_in_changes_between_members_as_percent_of_their_mean_size": 10.3}, "B2GP-PLYP-D3(BJ) against ωB97M-V": {"on_each_member's_sign": {"agree": 5, "disagree": 0}, "on_each_pair's_order": {"agree": 10, "disagree": 0}, "mean_difference": 0.012, "mean_absolute_difference_as_percent_of_the_mean_size": 0.3, "mean_absolute_difference_in_changes_between_members_as_percent_of_their_mean_size": 2.5}, "CCSD(T) against ωB97M-V": {"on_each_member's_sign": {"agree": 3, "disagree": 0}, "on_each_pair's_order": {"agree": 2, "disagree": 0, "too_close_to_tell": 1}, "mean_difference": 0.103, "mean_absolute_difference_as_percent_of_the_mean_size": 0.9, "mean_absolute_difference_in_changes_between_members_as_percent_of_their_mean_size": 14.9}}}, {"quantity": "the threshold at 0 K of dissociative attachment, with the electron on what remains, in eV", "methods_and_checks": ["A threshold is the least energy that an electron has to bring for the parts at rest, with no barrier or resonance calculated, and a negative one means that the step gives out energy. Single points in PySCF, in a triple-zeta basis with diffuse functions (quadruple zeta for CCSD(T)), on ωB97X-D3(BJ) structures, with a shared spin–orbit shift and, unless the value is vertical, zero-point energy. A member may never have been made. Each ion has the lowest form that any start reached. Other isomers weren't searched for, and may lie lower. Thresholds of attachment aren't checked against measurements."], "members": [{"member": "e⁻ + Ta(OMe) → Ta⁻ + OCH3", "note": "In the reference determinant of CCSD(T), Ta(OMe) is a mixture of spins (⟨S²⟩ is 2.18, against 2.00 for a pure triplet), which makes CCSD(T) and B2GP-PLYP-D3(BJ) less sure. One determinant may give only part of the spin–orbit lowering of the free Ta⁻, so thresholds that produce it may be too high.", "ωB97M-V": 4.44, "PBE0-D3(BJ)": 4.12, "r²SCAN-D4": 4.07, "B2GP-PLYP-D3(BJ)": 4.57, "CCSD(T)": 4.46}, {"member": "e⁻ + Ta(OMe)2 → Ta(OMe)⁻ + OCH3", "note": "The methods disagree on the spin of Ta(OMe)2: the quartet is lower in PBE0-D3(BJ), by up to 0.07 eV. The relaxed Ta(OMe)2 is taken as the doublet in every method.", "ωB97M-V": 5.14, "PBE0-D3(BJ)": 4.84, "r²SCAN-D4": 5.0, "B2GP-PLYP-D3(BJ)": 5.41, "CCSD(T)": 5.15}, {"member": "e⁻ + Ta(OMe)3 → Ta(OMe)2⁻ + OCH3", "note": "The methods disagree on the spin of Ta(OMe)2⁻: the singlet is lower in r²SCAN-D4, by up to 0.06 eV. The relaxed Ta(OMe)2⁻ is taken as the triplet in every method. In the reference determinant of B2GP-PLYP-D3(BJ), Ta(OMe)2⁻ is a mixture of spins (⟨S²⟩ is 2.19, against 2.00 for a pure triplet), which makes B2GP-PLYP-D3(BJ) less sure.", "ωB97M-V": 4.4, "PBE0-D3(BJ)": 4.28, "r²SCAN-D4": 4.38, "B2GP-PLYP-D3(BJ)": 4.65, "CCSD(T)": 4.5}, {"member": "e⁻ + Ta(OMe)4 → Ta(OMe)3⁻ + OCH3", "note": "In the reference determinant of B2GP-PLYP-D3(BJ), Ta(OMe)3⁻ is a mixture of spins (⟨S²⟩ is 1.07, against 0.75 for a pure doublet), which makes B2GP-PLYP-D3(BJ) less sure.", "ωB97M-V": 4.15, "PBE0-D3(BJ)": 4.11}, {"member": "e⁻ + Ta(OMe)5 → Ta(OMe)4⁻ + OCH3", "ωB97M-V": 3.65, "PBE0-D3(BJ)": 3.69, "r²SCAN-D4": 3.75, "B2GP-PLYP-D3(BJ)": 3.89}]}]}